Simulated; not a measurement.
{"formula": "Y3Pt2Ga4", "space_group": "C2/m", "property": "Bader charges", "method": {"name": "r²SCAN, with Bader's analysis of the density", "program": "our DFT code", "known_error": "In our tests on over 100 crystals, our DFT code's and VASP's mean charges of an element differed by 0.01 e in the median, and by about 0.3 e at most, in perchlorates, where our DFT code's match a calculation with all the electrons."}, "notes": ["Sites are numbered by element in the order of the structure's list, and are given only where an element's atoms differ by 0.05 e or more.", "A Bader charge is not an oxidation state: in a salt it's usually smaller, and in an alloy it also counts how the atoms share the space.", "Our own script averages the atoms' charges, and gives any maximum of the density on a bond between two like atoms of a non-metal or metalloid to those atoms.", "Electrons between the atoms, as in an electride, count as an atom's unless the density has a maximum there.", "The values leave out spin–orbit coupling."], "values": {"mean_charges_e": {"Y": 1.73, "Pt": -1.75, "Ga": -0.43}, "charges_of_unlike_sites_e": {"Ga1": -0.38, "Ga2": -0.47}, "mean_basin_volumes_Å3": {"Y": 15.2, "Pt": 27.8, "Ga": 19.8}}, "structure": {"cell": {"a": 10.618, "b": 4.355, "c": 8.442, "beta": 112.46}, "sites": [["Y", "2a", 0, 0, 0], ["Y", "4i", 0.32, 0, 0.3574], ["Pt", "4i", 0.3995, 0, 0.7307], ["Ga", "4i", 0.019, 0, 0.3574], ["Ga", "4i", 0.2562, 0, 0.9159]], "relaxed_in": "r²SCAN", "starting_structure": "a calculated one from the Alexandria database"}, "ground_state": {"method": "r²SCAN", "program": "our DFT code", "energy_above_hull_meV_per_atom": 20, "magnetic_order": "none"}, "run_times": {"this_property": ["Our DFT code, r²SCAN single point with Bader charges (9 atoms, 576 k-points): 15 s on 16 vCPUs (AMD EPYC)."]}}